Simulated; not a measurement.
{"formula": "CaMgGe", "space_group": "Pnma", "property": "point defect", "of": {"defect": "Co on Mg's site"}, "method": {"name": "HSE06 supercell at one k-point, with the atoms held where r²SCAN left them after a search in PBEsol, and corrected for its size", "program": "VASP 6.6.1, with our DFT code for the band gap and the permittivities, and pydefect 0.10.1 for the correction", "known_error": "Twelve levels of V to Ni in five semiconductors, none an oxide or halide, lay 0.2 eV too near the valence band on average and up to 0.75."}, "notes": ["Charges from +3 to −3 were calculated, in a supercell of 48 atoms whose images lie 11.2 Å apart. There, at one mean-value k-point, away from Γ, VASP relaxed 35 defect structures with PBEsol, and then, with r²SCAN, the best at each charge that the defect held. A relaxation stops, often at its first step in the second functional, once it is predicted to gain under 4 meV more in the first or 8 meV in the second, and that gain is counted. One that runs out of steps may have up to 50 meV left. The size correction (after Kumagai and Oba) uses a static permittivity of 24 to 28 by axis, from our DFT code's perturbation theory with r²SCAN. That functional gives this crystal a direct gap of only 0.28 eV, so the permittivity is a rough one, from a coarse k-mesh that avoids the points of high symmetry.", "Where Co has a partly filled d or f shell, its levels are less sure, since its structures and spins are r²SCAN's, and a hybrid too can misplace such a shell.", "Only the nearest neighbours are listed, so longer bonds may be left out."], "caution": "Some of these results are doubtful; see the notes after them.", "values": {"host_band_gap_eV": 0.29, "stable_charges": [0, -1], "further_charges_may_be_stable": true, "transition_levels": [{"charges": "0/-1", "above_valence_band_eV": null, "below_conduction_band_eV": null}]}, "structure": {"cell": {"a": 7.5, "b": 4.439, "c": 8.33}, "sites": [["Ca", "4c", 0.0197, 0.25, 0.1805], ["Mg", "4c", 0.1428, 0.25, 0.5634], ["Ge", "4c", 0.2691, 0.25, 0.8856]], "relaxed_in": "r²SCAN", "starting_structure": "a calculated one from the Materials Project"}, "ground_state": {"method": "r²SCAN", "program": "our DFT code", "energy_above_hull_meV_per_atom": 0, "magnetic_order": "none"}, "notes_on_the_results": {"notes": ["VASP then ran HSE06 on three of the defect's structures and on the perfect cell, with the atoms held. Those are the states that were stable in r²SCAN or might become so, and the hybrid hasn't tested any other charge. The valence-band top is the perfect cell's highest level, moved by r²SCAN's step from its k-point to the true top, and the gap of 0.3 eV is HSE06's by our DFT code.", "As the Fermi level rises through the gap, the defect's charge goes from 0 to −1. (0/−1) isn't settled: at a charge of 0, a further hole may well be held like the one before it, but this method can't show by how much. It isn't known whether the defect can turn positive.", "Counting from the valence-band top, the study from r²SCAN's energies, in the same gap, has (0/−1) not settled.", "At a charge of −1, with two unpaired electrons and 97% of the atoms' spin on one Co, it has 4 Ge at 2.61 to 3.01 Å, 2 Mg at 3.06 to 3.09 Å and 3 Ca at 3.11 to 3.24 Å, where Mg had 4 Ge at 2.75 to 2.85 Å, 2 Mg at 3.26 Å and 3 Ca at 3.31 Å.", "These further numbers aren't settled. By HSE06's own states, at +1, 0 and −1, (0/−1) lies 0.02 eV inside the valence band.", "The remaining notes are on the crystal's structure and ground state.", "Learned potentials relaxed some other structures of this formula and put them higher, and DFT didn't calculate them, so one may still be lower.", "In r²SCAN, a gap as narrow as this crystal's is often half the real one, or less."]}, "run_times": {"this_property": ["Our DFT code, r²SCAN single point (12 atoms, 45 k-points): 7 s on 4 vCPUs (AMD EPYC).", "Our DFT code, HSE06 single point with band energies, 2 runs (12 atoms, 54 k-points, bands at 4 k-points): 96 s to 2.0 min each on 16 vCPUs (AMD EPYC).", "Our DFT code, r²SCAN single point with band energies (12 atoms, 72 k-points, bands at 4 k-points): 12 s on 4 vCPUs (AMD EPYC).", "Our DFT code, r²SCAN DFPT permittivity and Born charges with their ground state (12 atoms, 45 k-points): 3.3 min on 16 vCPUs (AMD EPYC).", "Our DFT code, r²SCAN DFPT Γ-point phonons with their ground state (12 atoms, 45 k-points): 9.2 min on 16 vCPUs (AMD EPYC).", "pydefect, finite-size charge corrections, 40 runs: 2 to 3 s each on 4 vCPUs, summing to 95 s.", "Its runs, timed or not, include those on the perfect crystal, and the semilocal search for the defect's structures."]}}